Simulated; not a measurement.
{"formula": "SrCaP2", "space_group": "P-62m", "property": "point defect", "of": {"defect": "N on P's site", "site": ["P", "4h", "1/3", "2/3", 0.3093]}, "method": {"name": "r²SCAN+rVV10 supercell at one k-point, searched from several starting structures in PBEsol, corrected for its size, and set against HSE06's band edges", "program": "VASP 6.6.1, with our DFT code for the band edges and the permittivity, and pydefect 0.10.1 for the correction"}, "notes": ["Charges from +2 to −2 were calculated, in a supercell of 48 atoms whose images lie 9.8 Å apart. There, at one mean-value k-point, away from Γ, VASP relaxed 21 defect structures with PBEsol, and then, with r²SCAN+rVV10, the best at each charge that the defect held. A relaxation stops, often at its first step in the second functional, once it is predicted to gain under 4 meV more in the first or 8 meV in the second, and that gain is counted. One that runs out of steps may have up to 50 meV left. The size correction (after Kumagai and Oba) uses a static permittivity of 9.7 to 14.4 by axis. Of two sites it is on the one that is lowest at a charge of 0, by 0.25 eV in PBEsol. Its other charges were started only there, and on another site its levels may differ.", "N₂ is taken as no richer than at 1000 K and 1 bar, and all else is at 0 K."], "caution": "Some of these results are doubtful; see the notes after them.", "values": {"host_band_gap_eV": 1.14, "stable_charges": [1, 0], "further_charges_may_be_stable": true, "transition_levels": [{"charges": "+1/0", "above_valence_band_eV": 0.29, "below_conduction_band_eV": 0.85}], "formation_energy_with_fermi_level_at_valence_band_top_eV": {"+2": 2.48, "+1": 1.77, "0": 2.06}, "formation_energy_with_fermi_level_in_mid_gap_eV": 2.06, "growth_for_these_energies": {"favours_the_defect": "most", "chemical_potentials_from_elements_at_0_K_eV": {"N": -1.33, "P": -0.78}, "in_equilibrium_with": ["solid SrP from the Materials Project", "solid Ca₂PN₃ from the Materials Project", "solid Sr₂Ca₃P₄ (structure by analogy)"]}, "unpaired_electrons": {"+1": 1, "0": 0}, "capture_of_a_carrier": {"charge_before": 1, "captures": "electron", "zero_phonon_line_eV": 0.85, "relaxation_energy_eV": 0.3, "mean_phonon_energy_meV": 46, "huang_rhys_factor": 6.6, "classical_barrier_to_nonradiative_capture_eV": 0.25, "emission_peak_if_radiative_eV": 0.55, "emission_width_at_300_K_eV": 0.33}}, "structure": {"cell": {"a": 7.794, "c": 5.924}, "sites": [["Sr", "3f", 0.3618, 0, 0], ["Ca", "3g", 0.6927, 0, 0.5], ["P", "2e", 0, 0, 0.194], ["P", "4h", "1/3", "2/3", 0.3093]], "relaxed_in": "r²SCAN+rVV10", "starting_structure": "a calculated one, made by putting other elements into a structure from the Materials Project or the Crystallography Open Database and relaxing it with the learned potential PET-OMat"}, "ground_state": {"method": "r²SCAN+rVV10", "program": "our DFT code", "energy_above_hull_meV_per_atom": 0, "magnetic_order": "none"}, "notes_on_the_results": {"notes": ["Aligned by the mean electrostatic potential, HSE06's valence-band top lies 0.24 eV below r²SCAN+rVV10's, and its conduction-band bottom 0.19 eV above r²SCAN+rVV10's, whose gap is 0.71 eV with the supercell's settings. Unless it is said below, a deep level stays put while those edges move, so its depth changes by that edge's shift.", "At a charge of 0, it has 1 P at 1.66 Å, where P had 1 P at 2.26 Å (of which 1 P is now 4.90 Å away), and lies 3.2 Å off the site. At a charge of −1, with one unpaired electron and 74% of the atoms' spin on four P, it has 1 P at 1.67 Å, where P had 1 P at 2.26 Å (of which 1 P is now 4.93 Å away), and lies 3.2 Å off the site. At a charge of +1, with one unpaired electron and 64% of the atoms' spin on one N and one P, it has 1 P at 1.62 Å, where P had 1 P at 2.26 Å (of which 1 P is now 4.89 Å away), and lies 3.2 Å off the site. At a charge of −2, it has 1 P at 1.68 Å, where P had 1 P at 2.26 Å (of which 1 P is now 4.96 Å away), and lies 3.1 Å off the site.", "At a charge of +1 the defect can capture an electron from the conduction-band bottom, which frees 0.85 eV. The atoms then move, by 2.0 amu^½ Å in mass-weighted distance, and give 0.30 eV to phonons, so the emission peaks at 0.55 eV. Of that relaxation, 0.08 eV is the correction for the cell's size, mostly for the ions' polarisation beyond it. The motion and its forces are only those within the cell. By the forces that set off that motion, the phonons' mean energy is 46 meV, and so the Huang–Rhys factor is 6.6. That makes the band 0.28 eV wide at half its height in the cold, and 0.33 eV at 300 K. The two states' parabolas cross 0.25 eV up, which is the classical barrier to capture without light. Any error in HSE06's gap passes into these energies. Stiff modes rule the phonons' mean energy, so the Huang–Rhys factor is a lower bound. The electron is taken from its band's edge, though by this method it first traps itself in this crystal, by at least 0.39 eV, which would lower the zero-phonon line by as much. In our tests in GaN, this method's emission peaks were 0.15 to 0.9 eV too low.", "At a charge of −1, but for the move of the conduction-band bottom to HSE06's, electrons are bound hardly more deeply than in the perfect crystal, if at all, and may lie on the host. So that charge isn't counted. Whether a charge more negative than 0 is stable isn't known, since that turns on an energy that this method can't give.", "These numbers aren't settled, and are only for information. With the Fermi level at the valence-band top, the formation energy came out at 2.98 eV at a charge of −1 and 3.91 eV at −2. Counted from the valence-band top, the runs put the level (0/−1) at 0.92 eV and the level (−1/−2) at 0.93 eV.", "At a charge of +2, where it isn't stable, the last carriers may be the band's own, which only so small a cell holds near the defect. At a charge of 0, −1, +1 and −2 it has moved so far that it is really an interstitial beside a vacancy. An electron that might trap itself beside it wasn't sought. Only the nearest neighbours are listed, so longer bonds may be left out.", "The remaining notes are on the crystal's structure and ground state.", "At its size, the gap in r²SCAN+rVV10 is typically 20 to 40% too narrow, by our tests, and can be under half the real one."], "on_the_method": {"known_error": "This sort of defect wasn't checked systematically, but donors' levels deeper than 0.1 eV were 0.4 eV from measured ones on average, and anion vacancies' 0.6 eV; formation energies were 0.5 eV off for Schottky and Frenkel pairs, nearly all in halides, and a like calculation of neutral oxygen vacancies was 0.8 eV off."}}, "run_times": {"this_property": ["Our DFT code, r²SCAN single point, 2 runs (12 atoms): 8 s (36 k-points) and 18 s (175 k-points) on 4 vCPUs (AMD EPYC).", "Our DFT code, r²SCAN single point with band energies (12 atoms, 96 k-points, bands at 65 k-points): 12 s on 16 vCPUs (AMD EPYC).", "Our DFT code, r²SCAN single point with band energies, 2 runs (12 atoms, 96 k-points): 12 s (bands at 6 k-points) and 19 s (bands at 22 k-points) on 4 vCPUs (AMD EPYC).", "Our DFT code, HSE06 single point with band energies (12 atoms, 80 k-points, bands at 6 k-points): 1.9 min on 16 vCPUs (Intel Xeon).", "Our DFT code, r²SCAN single point with band energies (12 atoms, 80 k-points, bands at 4 k-points): 12 s on 4 vCPUs (Intel Xeon).", "Our DFT code, r²SCAN DFPT Γ-point phonons, permittivity and Born charges with their ground state (12 atoms, 96 k-points, further k-points of its own for the field's response): 1.7 min on 16 vCPUs (Intel Xeon).", "pydefect, finite-size charge corrections, 36 runs: 2 to 6 s each on 4 vCPUs (AMD EPYC), summing to 1.7 min.", "Its runs, timed or not, include those on the perfect crystal, and any on an element, but not those behind its hull of competing phases."]}}